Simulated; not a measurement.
{"formula": "Y2Ir4CuSi3", "space_group": "P-4m2", "property": "relaxed structure and formation energy", "method": {"name": "r²SCAN", "program": "our DFT code", "known_error": "On alloys and other crystals with few anions or none in our tests, it missed measured formation enthalpies by 0.05 eV per atom and volumes by 1.5% on average. Its competing phases and elements may have used any of our builds. Put on one zero, their energies agreed within 0.13 meV per atom in nine of ten, but about one magnetic run in fifty ended in another state."}, "notes": ["A learned potential took the relaxation's first steps, and DFT finished it. No distortion of lower symmetry was looked for, except any that an order of spins or orbitals brings, so the crystal may be unstable against one.", "The values with spin–orbit coupling rest on a further run, with no atom moved. All the others leave it out. In our tests on six compounds, our DFT code and VASP differed by 0.01 eV per atom on average in the coupling's effect on the formation energy.", "The hull is built from a list of measured and predicted phases of these elements, in the same method. Most of those were relaxed by a learned potential and then loosely by DFT, which in a few left the potential's cell as it was.", "In our tests the cohesive energies of 22 transition metals missed by 0.4 eV per atom on average, and a compound carries its elements' errors in proportion.", "The states at the Fermi level are averaged over about 0.1 eV.", "A label such as Ir1 counts that element's sites, in the structure's order.", "The formation energy is relative to hcp Y (ferromagnetic in r²SCAN, unlike the real metal; the moments lower that metal by about 40 meV per Y atom), fcc Ir, fcc Cu and diamond Si.", "Our list of phases has no other structure of this formula, so none was compared."], "values": {"formation_energy_eV_per_atom": -0.995, "energy_above_hull_meV_per_atom": 38, "cohesive_energy_eV_per_atom": 6.46, "band_gap_eV": 0.0, "states_at_fermi_level_per_eV_per_atom": 0.53, "unenhanced_sommerfeld_coefficient_mJ_per_K2_per_mol_of_atoms": 1.24, "density_g_per_cm3": 10.97, "volume_Å3_per_atom": 16.57, "magnetic_order": "none", "formation_energy_with_spin_orbit_eV_per_atom": -0.982, "band_gap_with_spin_orbit_eV": 0.0, "states_at_fermi_level_with_spin_orbit_per_eV_per_atom": 0.54, "dimensions_of_bonding": 3, "is_polar": false, "nearest_neighbours_Å": {"Ir–Si": 2.34, "Ir–Cu": 2.44, "Y–Ir": 3.09}, "neighbours": {"Y": "8 Ir (4 at 3.09 and 4 at 3.25 Å), 6 Si (4 at 3.15 and 2 at 3.18 Å) and 2 Cu at 3.18 Å [1 more Si at 3.80 Å]", "Ir1 and Ir2": "4 Si at 2.41 Å, 4 Ir at 2.89 Å and 4 Y at 3.25 Å", "Ir3": "3 Si (1 at 2.34 and 2 at 2.44 Å), 2 Cu at 2.44 Å and 4 Y at 3.09 Å", "Cu": "4 Ir at 2.44 Å, 4 Si at 2.89 Å and 4 Y at 3.18 Å [distorted cuboctahedron]", "Si1": "4 Ir at 2.44 Å, 4 Cu at 2.89 Å and 4 Y at 3.18 Å [distorted cuboctahedron]", "Si2": "5 Ir (1 at 2.34 and 4 at 2.41 Å) and 4 Y at 3.15 Å"}, "shortest_distances_of_other_pairs_Å": {"Si–Si": 3.86}, "lowest_mixture_of_other_formulas": [{"formula": "YIr2Si2", "space_group": "I4/mmm", "share_of_atoms": 0.5, "formation_energy_eV_per_atom": -1.175, "structure_is_from": "the Materials Project"}, {"formula": "YIr2Si", "space_group": "I4_1/amd", "share_of_atoms": 0.4, "formation_energy_eV_per_atom": -1.115, "structure_is_by_analogy": true}, {"formula": "Cu", "share_of_atoms": 0.1}], "energy_above_that_mixture_meV_per_atom": 38}, "structure": {"cell": {"a": 4.089, "c": 9.907}, "sites": [["Y", "2g", 0, 0.5, 0.2548], ["Ir", "1a", 0, 0, 0], ["Ir", "1b", 0.5, 0.5, 0], ["Ir", "2g", 0, 0.5, 0.6352], ["Cu", "1c", 0.5, 0.5, 0.5], ["Si", "1d", 0, 0, 0.5], ["Si", "2g", 0, 0.5, 0.8712]], "relaxed_in": "r²SCAN", "before_relaxation": {"source": "a calculated one from the Alexandria database", "space_group": "P-4m2", "cell": {"a": 4.109, "c": 10.015}, "sites": [["Y", "2g", 0, 0.5, 0.2536], ["Ir", "1a", 0, 0, 0], ["Ir", "1b", 0.5, 0.5, 0], ["Ir", "2g", 0, 0.5, 0.636], ["Cu", "1c", 0.5, 0.5, 0.5], ["Si", "1d", 0, 0, 0.5], ["Si", "2g", 0, 0.5, 0.871]]}}, "notes_on_the_results": {"notes": ["No lower state came from starting with parallel or opposed spins."]}, "run_times": {"relaxation_and_ground_state": ["The learned potential PET-MAD, first guess at the structure, which DFT may not use (10 atoms): 11 s on 4 vCPUs (AMD EPYC).", "Our DFT code, r²SCAN single point, 10 runs: from 10 s (10 atoms, 216 k-points, light settings) to 50 s (20 atoms, 98 k-points, spin-polarised, light settings) on 4 vCPUs (AMD EPYC), summing to 4.0 min.", "Our DFT code, r²SCAN single point, 2 runs (20 atoms, 108 k-points, spin-polarised, light settings): 20 to 25 s each on 16 vCPUs (AMD EPYC).", "Our DFT code, r²SCAN relaxation (10 atoms, 256 k-points, 5 steps): 9 s on 16 vCPUs (AMD EPYC).", "Our DFT code, r²SCAN single point with band energies (10 atoms, 256 k-points, bands at 148 k-points): 8 s on 16 vCPUs (AMD EPYC).", "Our DFT code, r²SCAN single point with density of states (10 atoms, 147 k-points, 1,176-point k-mesh for the density of states): 31 s on 4 vCPUs (AMD EPYC).", "Our DFT code, r²SCAN+SOC single point with density of states (10 atoms, 147 k-points, 1,176-point k-mesh for the density of states): 21 s on 16 vCPUs (AMD EPYC).", "Together these used 41 vCPU-minutes."]}}